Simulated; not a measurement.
{"formula": "BaCoGe", "space_group": "P4/nmm", "property": "altermagnetism and spin splitting", "method": {"name": "r²SCAN+rVV10", "program": "dft", "known_error": "Its classing of a given order agreed with a second analysis for all 137 antiferromagnets in our tests, so it is as sure as the calculated order and structure."}, "notes": ["In the calculated order, spins are opposed in half of the Co–Co pairs at 2.91 Å and in all at 4.11 Å. The real crystal's pattern can be another.", "The remaining notes are on the crystal's structure and ground state.", "r²SCAN puts the magnetic metals Cr, Fe and Co too low in energy beside many of their compounds, so one that has been made can seem unstable, most of all where that element is among its competing phases.", "r²SCAN+rVV10 can give a metal moments that are too large, or that the real one lacks, and can choose the wrong order."], "caution": "The crystal's structure or ground state is in some doubt; see the notes after the results.", "structure": {"origin_choice": 2, "cell": {"a": 4.112, "c": 9.851}, "sites": [["Ba", "2c", 0.25, 0.25, 0.2864], ["Co", "2a", 0.75, 0.25, 0], ["Ge", "2c", 0.25, 0.25, 0.8803]], "relaxed_in": "r²SCAN+rVV10", "starting_structure": "a calculated one from the Alexandria database"}, "values": {"is_altermagnet": false, "largest_spin_moment_within_a_sphere_μB": 1.44}, "ground_state": {"method": "r²SCAN+rVV10", "program": "dft", "energy_above_hull_meV_per_atom": 137, "magnetic_order": "antiferromagnetic"}, "notes_on_the_results": {"notes": ["It isn't an altermagnet, since a translation takes one spin's atoms to the other's, which makes the two spins' bands the same at every k-point. None of the orders that were searched is one.", "The remaining notes are on the crystal's structure and ground state.", "In its magnetic order, a distortion strains the crystal by up to 1.1%, which is averaged out in the structure that is given."]}}